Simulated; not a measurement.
{"formula": "Ag2PSe3", "space_group": "P2_12_12_1", "property": "point defect", "of": {"defect": "I on Se's site", "site": ["Se", "4a", 0.2051, 0.8831, 0.745]}, "method": {"name": "r²SCAN supercell at one k-point, searched from several starting structures in PBEsol, corrected for its size, and set against HSE06's band edges", "program": "VASP 6.6.1, with our DFT code for the band edges and the permittivity, and pydefect 0.10.1 for the correction", "known_error": "Twenty donors' levels were 0.15 eV from measured ones on average, but the seven deeper than 0.1 eV were 0.4 off and the worst 1.4; formation energies were 0.5 eV off for Schottky and Frenkel pairs, nearly all in halides, and a like calculation of neutral oxygen vacancies was 0.8 eV off."}, "notes": ["Charges from +1 to −1 were calculated, in a supercell of 96 atoms whose images lie 13.2 Å apart. There, at one mean-value k-point, away from Γ, VASP relaxed 13 defect structures with PBEsol, and then, with r²SCAN, the best at each charge that the defect held. A relaxation stops, often at its first step in the second functional, once it is predicted to gain under 4 meV more in the first or 8 meV in the second, and that gain is counted. One that runs out of steps may have up to 50 meV left. The size correction (after Kumagai and Oba) uses a static permittivity taken as 11.4 to 14.2 by axis. In our DFT code's perturbation theory with r²SCAN a polar vibration is too near zero in frequency to fix the permittivity, and that vibration is taken as real and very soft. Of three sites it is on the one that is lowest at a charge of +1, by 0.01 and 0.01 eV in PBEsol. Its other charges were started only there, and on another site its levels may differ. Of the six sites that Se has, only three were calculated.", "I₂ is taken as no richer than at 1000 K and 1 bar, and all else is at 0 K.", "Only the nearest neighbours are listed, so longer bonds may be left out.", "The remaining notes are on the crystal's structure and ground state.", "r²SCAN puts Cu's and Ag's filled d levels too high, so such a compound's gap is typically 0.6 to 1.1 eV too narrow, and can close."], "values": {"host_band_gap_eV": 1.87, "stable_charges": [1, 0, -1], "transition_levels": [{"charges": "+1/0", "above_valence_band_eV": 0.75, "below_conduction_band_eV": 1.12}, {"charges": "0/-1", "above_valence_band_eV": 0.99, "below_conduction_band_eV": 0.88}], "formation_energy_with_fermi_level_at_valence_band_top_eV": {"+1": 1.0, "0": 1.75, "-1": 2.75}, "formation_energy_with_fermi_level_in_mid_gap_eV": 1.75, "growth_for_these_energies": {"favours_the_defect": "most", "chemical_potentials_from_elements_at_0_K_eV": {"I": -1.06, "Se": -0.24}, "in_equilibrium_with": ["I₂ gas at 1000 K and 1 bar", "solid Ag₄P₃Se₄ (structure by analogy)", "solid Ag₇PSe₆ from the Materials Project"]}, "unpaired_electrons": {"+1": 0, "0": 1, "-1": 0}, "capture_of_a_carrier": {"charge_before": -1, "captures": "hole", "zero_phonon_line_eV": 0.99, "relaxation_energy_eV": 0.24, "mean_phonon_energy_meV": 19, "huang_rhys_factor": 12.6, "classical_barrier_to_nonradiative_capture_eV": 0.58, "emission_peak_if_radiative_eV": 0.75, "emission_width_at_300_K_eV": 0.27}}, "structure": {"cell": {"a": 6.583, "b": 11.653, "c": 14.475}, "sites": [["Ag", "4a", 0.0325, 0.1966, 0.1094], ["Ag", "4a", 0.081, 0.3834, 0.6256], ["Ag", "4a", 0.0884, 0.6391, 0.6122], ["Ag", "4a", 0.2279, 0.2883, 0.3715], ["P", "4a", 0.07, 0.0049, 0.4558], ["P", "4a", 0.1112, 0.9707, 0.2991], ["Se", "4a", 0.0831, 0.6753, 0.0367], ["Se", "4a", 0.1103, 0.363, 0.9859], ["Se", "4a", 0.1288, 0.9868, 0.0187], ["Se", "4a", 0.1937, 0.4725, 0.2616], ["Se", "4a", 0.2051, 0.8831, 0.745], ["Se", "4a", 0.2364, 0.1962, 0.7867]], "relaxed_in": "r²SCAN", "starting_structure": "a measured one from the Crystallography Open Database"}, "ground_state": {"method": "r²SCAN", "program": "our DFT code", "energy_above_hull_meV_per_atom": 0, "magnetic_order": "none"}, "notes_on_the_results": {"notes": ["Aligned by the mean electrostatic potential, HSE06's valence-band top lies 0.37 eV below r²SCAN's, and its conduction-band bottom 0.18 eV above r²SCAN's, whose gap is 1.32 eV with the supercell's settings. Unless it is said below, a deep level stays put while those edges move, so its depth changes by that edge's shift.", "At a charge of +1, it has 1 P at 2.63 Å and 3 Ag at 2.85 to 3.08 Å, where Se had 1 P at 2.23 Å and 3 Ag at 2.66 to 2.77 Å. At a charge of 0, with one unpaired electron and 47% of the atoms' spin on one I and one P, it has 4 Ag at 2.85 to 3.07 Å, 1 P at 2.96 Å and 1 Se at 3.42 Å, where Se had 1 P at 2.23 Å and 3 Ag at 2.66 to 2.77 Å, and lies 0.5 Å off the site. At a charge of −1, it has 4 Ag at 2.83 to 2.93 Å, 1 P at 3.20 Å and 1 Se at 3.27 Å, where Se had 1 P at 2.23 Å and 3 Ag at 2.66 to 2.77 Å, and lies 0.8 Å off the site.", "At a charge of −1 the defect can capture a hole from the valence-band top, which frees 0.99 eV. The atoms then move, by 6.8 amu^½ Å in mass-weighted distance, and give 0.24 eV to phonons, so the emission peaks at 0.75 eV. Of that relaxation, 0.06 eV is the correction for the cell's size, mostly for the ions' polarisation beyond it. The motion and its forces are only those within the cell. By the forces that set off that motion, the phonons' mean energy is 19 meV, and so the Huang–Rhys factor is 13. That makes the band 0.16 eV wide at half its height in the cold, and 0.27 eV at 300 K. The two states' parabolas cross 0.58 eV up, which is the classical barrier to capture without light. Any error in HSE06's gap passes into these energies. Stiff modes rule the phonons' mean energy, so the Huang–Rhys factor is a lower bound. In our tests in GaN, this method's emission peaks were 0.15 to 0.9 eV too low."]}, "run_times": {"this_property": ["Our DFT code, r²SCAN single point (48 atoms, 8 k-points): 75 s on 4 vCPUs (AMD EPYC).", "Our DFT code, HSE06 single point with band energies (48 atoms, 4 k-points, bands at 3 k-points): 8.9 min on 32 vCPUs (Intel Xeon).", "Our DFT code, r²SCAN single point with band energies (48 atoms, 30 k-points, bands at 4 k-points): 68 s on 16 vCPUs (AMD EPYC).", "Our DFT code, r²SCAN DFPT Γ-point phonons, permittivity and Born charges with their ground state (48 atoms, 24 k-points, further k-points of its own for the field's response): 25 min on 16 vCPUs (AMD EPYC).", "pydefect, finite-size charge corrections, 13 runs: 2 to 3 s each on 4 vCPUs, summing to 30 s.", "Its runs, timed or not, include those on the perfect crystal, and any on an element, but not those behind its hull of competing phases."]}}